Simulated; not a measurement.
{"formula": "Ba5IrBr5", "space_group": "C2/m", "property": "relaxed structure and formation energy", "method": {"name": "r²SCAN+rVV10", "program": "dft"}, "notes": ["A learned potential took the relaxation's first steps, and DFT finished it. No distortion of lower symmetry was looked for, except any that an order of spins or orbitals brings, so the crystal may be unstable against one.", "The values with spin–orbit coupling rest on a further run, with no atom moved and the spins started along c. All the others leave it out.", "The hull is built from a list of measured and predicted phases of these elements, in the same method. Most of those were relaxed by a learned potential and then loosely by DFT, which in a few left the potential's cell as it was.", "In our tests the cohesive energies of 22 transition metals missed by 0.4 eV per atom on average, and a compound carries its elements' errors in proportion.", "A label such as Ba1 counts that element's sites, in the structure's order.", "The formation energy is relative to bcc Ba, fcc Ir and solid Br₂.", "Our list of phases has no other structure of this formula, so none was compared.", "Its gap is called direct or indirect in the zone of the magnetic cell, which is twice as large as the crystal's primitive cell and folds its bands.", "r²SCAN+rVV10 can choose the wrong magnetic order, or give one to a crystal that really has none."], "caution": "Some of these results are doubtful; see the notes after them.", "values": {"formation_energy_eV_per_atom": -1.776, "energy_above_hull_meV_per_atom": 37, "cohesive_energy_eV_per_atom": 4.15, "band_gap_eV": 0.25, "gap_is_direct": false, "least_direct_gap_eV": 0.34, "density_g_per_cm3": 4.83, "volume_Å3_per_atom": 39.92, "magnetic_order": "antiferromagnetic", "kind_of_order_is_decided_in_this_method": true, "net_moment_μB_per_formula_unit": 0.0, "formation_energy_with_spin_orbit_eV_per_atom": -1.767, "band_gap_with_spin_orbit_eV": 0.23, "dimensions_of_bonding": 3, "is_polar": false, "nearest_neighbours_Å": {"Ba–Ir": 2.83, "Ba–Br": 3.27}, "neighbours": {"Ba1": "2 Ir at 3.28 Å and 4 Br (2 at 3.40 and 2 at 3.55 Å)", "Ba2 and Ba3": "1 Ir at 2.83 to 3.11 Å and 5 Br at 3.27 to 3.49 Å", "Ir": "6 Ba (2 at 2.83, 2 at 3.11 and 2 at 3.28 Å) [octahedron, uneven bonds]", "Br1": "4 Ba (2 at 3.27 and 2 at 3.28 Å)", "Br2": "5 Ba at 3.32 to 3.40 Å", "Br3": "5 Ba at 3.33 to 3.55 Å"}, "lowest_mixture_of_other_formulas": [{"formula": "Ba3IrBr2", "space_group": "Fddd", "share_of_atoms": 0.477, "formation_energy_eV_per_atom": -1.399, "structure_is_from": "Alexandria"}, {"formula": "BaBr2", "space_group": "Pnma", "share_of_atoms": 0.443, "formation_energy_eV_per_atom": -2.556, "structure_is_from": "the Materials Project"}, {"formula": "Ba6Ir", "space_group": "Pnma", "share_of_atoms": 0.08, "formation_energy_eV_per_atom": -0.159, "structure_is_from": "Alexandria"}], "energy_above_that_mixture_meV_per_atom": 37}, "structure": {"cell": {"a": 15.113, "b": 6.557, "c": 9.282, "beta": 107.27}, "sites": [["Ba", "2a", 0, 0, 0], ["Ba", "4i", 0.3481, 0, 0.6883], ["Ba", "4i", 0.3629, 0, 0.1515], ["Ir", "2b", 0, 0.5, 0], ["Br", "2d", 0, 0.5, 0.5], ["Br", "4i", 0.177, 0, 0.844], ["Br", "4i", 0.1914, 0, 0.3331]], "relaxed_in": "r²SCAN+rVV10", "before_relaxation": {"source": "a calculated one from the Alexandria database", "space_group": "C2/m", "cell": {"a": 15.577, "b": 6.635, "c": 9.455, "beta": 108.02}, "sites": [["Ba", "2a", 0, 0, 0], ["Ba", "4i", 0.3522, 0, 0.6948], ["Ba", "4i", 0.3617, 0, 0.1553], ["Ir", "2b", 0, 0.5, 0], ["Br", "2d", 0, 0.5, 0.5], ["Br", "4i", 0.1811, 0, 0.8461], ["Br", "4i", 0.1943, 0, 0.3337]]}}, "notes_on_the_results": {"notes": ["Through its 4 Br, Ba1 shares edges with 2 Ba, and corners with 12 Ba (Ba–Br–Ba 80 to 179°). Through its 5 Br, Ba2 shares edges with 5 Ba, and corners with 9 Ba (Ba–Br–Ba 79 to 180°). Through its 5 Br, Ba3 shares edges with 6 Ba, and corners with 7 Ba (Ba–Br–Ba 79 to 180°). That count leaves out Ir.", "In its magnetic order, a distortion shifts atoms by up to 0.01 Å, which is averaged out in the structure that is given.", "Spin–orbit coupling changes the gap by at most a third, and on average narrows the direct gaps by under a third of the least one, so the bands are taken not to be inverted by it.", "In r²SCAN+rVV10, a gap as narrow as this crystal's is often half the real one, or less."], "on_the_method": {"known_error": "On compounds with a large volume per atom in our tests, it missed measured formation enthalpies by 0.06 eV per atom and volumes by 1.7% on average. Its competing phases and elements may have used any of our builds. Put on one zero, their energies agreed within 0.13 meV per atom in nine of ten, but about one magnetic run in fifty ended in another state."}}, "run_times": {"relaxation_and_ground_state": ["The learned potential PET-MAD, first guess at the structure, which DFT may not use (11 atoms): 14 s on 4 vCPUs (AMD EPYC).", "r²SCAN+rVV10 single point, 2 runs (11 atoms): 13 s (48 k-points, light settings) and 19 s (30 k-points, spin-polarised) on 4 vCPUs (Intel Xeon).", "r²SCAN+rVV10 single point, 11 runs (spin-polarised, light settings): from 5 s (11 atoms, 48 k-points) to 37 s (22 atoms, 24 k-points) on 16 vCPUs, summing to 2.5 min.", "r²SCAN+rVV10 relaxation, 6 runs: from 17 s (11 atoms, 240 k-points, 2 steps) to 62 s (11 atoms, 240 k-points, spin-polarised, 4 steps) on 16 vCPUs (Intel Xeon), summing to 4.2 min.", "r²SCAN+rVV10 single point with band energies, 3 runs (22 atoms, spin-polarised): from 26 s (18 k-points, bands at 13 k-points) to 95 s (60 k-points, bands at 118 k-points) on 16 vCPUs (Intel Xeon), summing to 3.1 min.", "r²SCAN+rVV10+SOC single point with band energies, 2 runs (22 atoms, 18 k-points): 1.7 min (with a search for the band edges over many further k-points) and 2.0 min (bands at 13 k-points) on 16 vCPUs (Intel Xeon).", "Together these used 3.7 vCPU-hours."]}}